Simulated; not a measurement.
{"formula": "Ta4C2AsP", "space_group": "P-6m2", "property": "orbital make-up of the electronic states", "method": {"name": "r²SCAN, with Löwdin's projections of the states", "program": "our DFT code", "known_error": "In our tests on 61 crystals, our DFT code and VASP agreed within 0.05 eV on a centre and 1 point on a share nine times in ten, but another choice of orbitals often changes a share by 10 to 60% of itself, and typically moves a centre by 0.1 eV, or by 0.3 for an early metal's d and 0.7 for a metal's p."}, "notes": ["Our DFT code projects the states on free atoms' orbitals, made orthogonal by Löwdin's method, and our own script averages over energy, so counts and shares are approximate.", "A shell's centre is the mean energy of the middle 80% of its filled states, over all its element's atoms, and its marks are the means around their 10% and 90% points. Its count includes its share of the bonds, so a formally empty shell has one too.", "Energies are from the Fermi level, and states are counted down to −17 eV. A shell may have gaps between its marks, so its centre is a mean and needn't be a level. Weight in a distant band can pull a mark far out, and the centre too.", "Densities of states are of both spins, and are converged to about 5%, except beside narrow peaks and in dips. Those at the Fermi level are averaged over about 0.1 eV, so beside a steep edge they take in its tail.", "The rest of the states lies in shells that aren't named, such as most elements' outer s, or in no orbital, as between the atoms. Most metals' empty p shells aren't projected on, so their neighbours' counts and shares take in part of that weight.", "These states are calculated without spin–orbit coupling, which would split Ta 5d."], "values": {"filled_shells": {"Ta 5d": {"electrons_per_atom": 4.0, "centre_eV": -4.31, "lower_mark_eV": null, "upper_mark_eV": -1.1}, "C 2p": {"electrons_per_atom": 3.3, "centre_eV": -5.41, "lower_mark_eV": -7.4, "upper_mark_eV": -3.5}, "As 4s": {"electrons_per_atom": 1.5, "centre_eV": -12.45, "lower_mark_eV": -13.8, "upper_mark_eV": -8.8}, "As 4p": {"electrons_per_atom": 3.7, "centre_eV": -4.51, "lower_mark_eV": -7.2, "upper_mark_eV": -1.8}, "P 3p": {"electrons_per_atom": 3.7, "centre_eV": -4.7, "lower_mark_eV": -7.3, "upper_mark_eV": -2.3}}, "states_at_the_fermi_level_per_eV_per_atom": 0.3, "mean_states_per_eV_per_atom_in_ranges_from_the_fermi_level": {"−1.5 to 0 eV": 0.22, "−0.3 to 0 eV": 0.3, "0 to 0.3 eV": 0.31, "0 to 1.5 eV": 0.45}, "shares_at_the_fermi_level_percent": {"Ta 5d": 77, "As 4p": 7, "C 2p": 7, "P 3p": 5, "As 4s": 1, "the rest": 4}, "states_at_the_fermi_level_per_eV_per_atom_of_its_element": {"Ta 5d": 0.46, "C 2p": 0.078, "As 4s": 0.014, "As 4p": 0.16, "P 3p": 0.12}}, "structure": {"cell": {"a": 3.312, "c": 11.646}, "sites": [["Ta", "2g", 0, 0, 0.3525], ["Ta", "2h", "1/3", "2/3", 0.1592], ["C", "2i", "2/3", "1/3", 0.254], ["As", "1a", 0, 0, 0], ["P", "1d", "1/3", "2/3", 0.5]], "relaxed_in": "r²SCAN", "starting_structure": "a calculated one from the Open Quantum Materials Database"}, "ground_state": {"method": "r²SCAN", "program": "our DFT code", "energy_above_hull_meV_per_atom": 14, "magnetic_order": "none"}, "notes_on_the_results": {"notes": ["Part of Ta 5d lies far down, among the s bands, which pull its lower mark down to −10.0 eV, so that isn't given as a value.", "Within 1.5 eV of the Fermi level the density of states, per eV and atom and averaged over about 0.1 eV, is highest (0.78) at the upper end of that range. Within 1.5 eV of the Fermi level it is lowest (0.14) at −1.15 eV."]}, "run_times": {"this_property": ["Our DFT code, r²SCAN single point with density of states (8 atoms, 432 k-points, 3,174-point k-mesh for the density of states): 64 s on 4 vCPUs (AMD EPYC)."]}}